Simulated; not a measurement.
{"formula": "Pb2CrF7", "space_group": "P2_1/c", "property": "Bader charges", "method": {"name": "r²SCAN+U (U = 1 eV on Cr), with Bader's analysis of the density", "program": "our DFT code", "known_error": "In our tests on over 100 crystals, our DFT code's and VASP's mean charges of an element differed by 0.01 e in the median, and by about 0.3 e at most, in perchlorates, where our DFT code's match a calculation with all the electrons."}, "notes": ["A Bader charge is not an oxidation state: in a salt it's usually smaller, and in an alloy it also counts how the atoms share the space.", "Our own script averages the atoms' charges, and gives any maximum of the density on a bond between two like atoms of a non-metal or metalloid to those atoms.", "The values leave out spin–orbit coupling.", "The remaining notes are on the crystal's structure and ground state.", "In our tests on five chlorides and bromides, the gap in r²SCAN with a U was up to 1.5 eV too narrow. We have tested no fluoride, whose gap may be several eV too narrow.", "With spin–orbit coupling a gap in r²SCAN+U is usually too narrow, so it needn't be nearer the real one than the gap without.", "r²SCAN+U can choose the wrong magnetic order, or give one to a crystal that really has none."], "caution": "The crystal's structure or ground state is in some doubt; see the notes after the results.", "structure": {"cell": {"a": 5.47, "b": 11.262, "c": 9.47, "beta": 91.2}, "sites": [["Pb", "4e", 0.2181, 0.1896, 0.0558], ["Pb", "4e", 0.241, 0.5606, 0.1376], ["Cr", "4e", 0.3008, 0.6329, 0.7055], ["F", "4e", 0.04, 0.7403, 0.7566], ["F", "4e", 0.0862, 0.0022, 0.1964], ["F", "4e", 0.1178, 0.1125, 0.505], ["F", "4e", 0.2103, 0.674, 0.5161], ["F", "4e", 0.4029, 0.5952, 0.8948], ["F", "4e", 0.4421, 0.0352, 0.8565], ["F", "4e", 0.471, 0.2368, 0.288]], "relaxed_in": "r²SCAN+U (U = 1 eV on Cr)", "starting_structure": "a measured one from the Crystallography Open Database"}, "values": {"mean_charges_e": {"Pb": 1.65, "Cr": 2.05, "F": -0.76}, "mean_basin_volumes_Å3": {"Pb": 20.8, "Cr": 7.5, "F": 13.8}}, "ground_state": {"method": "r²SCAN+U", "program": "our DFT code", "energy_above_hull_meV_per_atom": 0, "magnetic_order": "ferromagnetic", "kind_of_order_is_decided_in_this_method": false}, "notes_on_the_results": {"notes": ["The remaining notes are on the crystal's structure and ground state.", "The magnetic order is undecided, since the lowest states are too close to rank with confidence.", "The gap depends on the order: in r²SCAN+U and on the same k-points, another state, with opposed spins and no net moment, has a gap that is 0.18 eV wider.", "The ground state's band edges weren't searched for again with spin–orbit coupling, so its gap with that may be too wide."]}, "run_times": {"this_property": ["Our DFT code, r²SCAN+U single point with Bader charges (40 atoms, 64 k-points, spin-polarised): 96 s on 16 vCPUs (AMD EPYC)."]}}